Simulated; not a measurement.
{"formula": "LiSr2Co2N3", "space_group": "C2/c", "property": "relaxed structure and formation energy", "method": {"name": "r²SCAN", "program": "dft", "known_error": "On compounds other than oxides and halides in our tests, it missed measured formation enthalpies by 0.06 eV per atom and volumes by 1.6% on average. Its competing phases and elements may have used any of our builds. Put on one zero, their energies agreed within 0.13 meV per atom in nine of ten, but about one magnetic run in fifty ended in another state."}, "notes": ["A learned potential took the relaxation's first steps, and DFT finished it. No distortion of lower symmetry was looked for, except any that an order of spins or orbitals brings, so the crystal may be unstable against one.", "The hull is built from a list of measured and predicted phases of these elements, in the same method. Most of those were relaxed by a learned potential and then loosely by DFT, which in a few left the potential's cell as it was.", "In our tests the cohesive energies of 22 transition metals missed by 0.4 eV per atom on average, and a compound carries its elements' errors in proportion.", "A label such as N1 counts that element's sites, in the structure's order.", "Our list of phases has no other structure of this formula, so none was compared.", "r²SCAN can choose the wrong magnetic order, or give one to a crystal that really has none."], "caution": "Some of these results are doubtful; see the notes after them.", "values": {"formation_energy_eV_per_atom": -0.581, "energy_above_hull_meV_per_atom": 0, "cohesive_energy_eV_per_atom": 4.2, "band_gap_eV": 0.72, "gap_is_direct": false, "least_direct_gap_eV": 0.75, "density_g_per_cm3": 4.81, "volume_Å3_per_atom": 14.76, "magnetic_order": "antiferromagnetic", "kind_of_order_is_decided_in_this_method": true, "net_moment_μB_per_formula_unit": 0.0, "dimensions_of_bonding": 3, "is_polar": false, "nearest_neighbours_Å": {"Co–N": 1.82, "Li–N": 1.98, "Sr–N": 2.54}, "neighbours": {"Li": "2 N at 1.98 Å (149° apart)", "Sr": "5 N at 2.54 to 2.73 Å", "Co": "3 N (1 at 1.82, 1 at 1.83 and 1 at 1.98 Å), 2 Co at 2.37 and 2.55 Å and 1 Li at 2.52 Å", "N1": "2 Co at 1.83 Å (88° apart) and 4 Sr (2 at 2.66 and 2 at 2.73 Å)", "N2": "2 Co at 1.82 and 1.98 Å, 1 Li at 1.98 Å and 3 Sr (1 at 2.54, 1 at 2.65 and 1 at 2.69 Å)"}, "shortest_distances_of_other_pairs_Å": {"Li–Sr": 3.15, "Sr–Co": 3.17, "Sr–Sr": 3.61}, "lowest_mixture_of_other_formulas": [{"formula": "SrCoN", "space_group": "P4/mmm", "share_of_atoms": 0.625, "formation_energy_eV_per_atom": -0.595, "structure_is_from": "our own calculations"}, {"formula": "Li3CoN2", "space_group": "Ibam", "share_of_atoms": 0.25, "formation_energy_eV_per_atom": -0.403, "structure_is_by_analogy": true}, {"formula": "SrN2", "space_group": "I4/mmm", "share_of_atoms": 0.125, "formation_energy_eV_per_atom": -0.654, "structure_is_from": "the Materials Project"}], "energy_above_that_mixture_meV_per_atom": -27}, "structure": {"cell": {"a": 6.429, "b": 11.218, "c": 6.564, "beta": 93.79}, "sites": [["Li", "4e", 0, 0.1841, 0.25], ["Sr", "8f", 0.2471, 0.0673, 0.9025], ["Co", "8f", 0.1288, 0.2895, 0.6106], ["N", "4e", 0, 0.5931, 0.25], ["N", "8f", 0.1336, 0.1368, 0.5183]], "relaxed_in": "r²SCAN", "before_relaxation": {"source": "a guess, made by putting other elements into another crystal's structure, and relaxing or resizing it with learned potentials", "space_group": "C2/c", "cell": {"a": 6.454, "b": 11.226, "c": 6.488, "beta": 92.2}, "sites": [["Li", "4e", 0, 0.1877, 0.25], ["Sr", "8f", 0.2453, 0.0698, 0.8996], ["Co", "8f", 0.1256, 0.294, 0.6049], ["N", "4e", 0, 0.5884, 0.25], ["N", "8f", 0.1356, 0.1388, 0.5108]]}}, "notes_on_the_results": {"notes": ["Through its 5 N, Sr shares edges with 5 Sr and 1 Co, and corners with 2 Sr (Sr–N–Sr 95 to 168°) and 8 Co. Through its 3 N, Co shares edges with 1 Sr and 1 Co, and corners with 8 Sr and 1 Co (Co–N–Co 88°). That count leaves out Li.", "The formation energy is relative to bcc Li, fcc Sr (ferromagnetic in r²SCAN, unlike the real metal; the moments lower that metal by about 8 meV per Sr atom), ferromagnetic fcc Co (lower in r²SCAN than its usual form) and N₂ molecules.", "The relaxed crystal is itself among the listed phases, one built by analogy with a form of LiSr₂Fe₂N₃.", "The band gap is indirect, from a point near k = (0.3, 0, 0.35) to the zone-boundary point k = (0.5, 0.5, −0.5). The least direct gap lies at a point near k = (0.44, 0, −0.5). Here k is in the reciprocal axes of the conventional cell.", "Without a U, the gap in r²SCAN of a compound with moments on an open d shell can be several times too narrow."]}, "run_times": {"relaxation_and_ground_state": ["The learned potential PET-OMat, first guess at the structure, which DFT may not use (16 atoms): 8 s on 4 vCPUs (Intel Xeon).", "r²SCAN single point, 3 runs (16 atoms, 36 k-points, spin-polarised): 15 to 28 s each on 4 vCPUs, summing to 65 s.", "r²SCAN single point, 35 runs: from 8 s (16 atoms, 192 k-points, light settings) to 71 s (32 atoms, 96 k-points, spin-polarised, light settings) on 16 vCPUs, summing to 14 min.", "r²SCAN relaxation, 9 runs (spin-polarised): from 20 s (16 atoms, 90 k-points, 7 steps) to 50 s (16 atoms, 180 k-points, 6 steps) on 16 vCPUs, summing to 4.6 min.", "r²SCAN single point with band energies, 2 runs (16 atoms, 180 k-points, spin-polarised): 22 s (bands at 28 k-points) and 29 s (bands at 146 k-points) on 16 vCPUs (AMD EPYC).", "Together these used 5.3 vCPU-hours."]}}